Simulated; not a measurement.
{"molecule": "RuH2(CO)4", "what": "The cross section and rate for the ionisation of tetracarbonyldihydridoruthenium by electrons, with its polarisability, in the gas", "formula": "C4H2O4Ru", "ligands": {"CO": "carbonyl"}, "about": "Each species is calculated as one molecule in vacuum, in its lowest form found. Molecules are chosen to fill series, and some have never been made.", "series": ["The ions of Ru(CO)4X2, in the gas", "The ions of RuHₙ(CO)4, in the gas", "The ions of RuH2(CO)ₙ, in the gas"], "method": {"structure": "The lowest form found of the neutral, a singlet, from starts that the learned potential OrbMol-v2 proposed. It was relaxed in ωB97X-D3(BJ), in PySCF.", "cross_section": "The binary-encounter-Bethe (BEB) model of Kim and Rudd (Phys. Rev. A 50, 3954), a formula with no fitted constant, on the binding and kinetic energies of Hartree–Fock orbitals from PySCF 2.15.1. Those are in def2-TZVP. The level with the largest share (62%) of the orbital that ωB97X-D3(BJ)'s ion lacks is moved to ωB97M-V's vertical ionisation energy, as is any that lies above that, and the others keep Hartree–Fock's energies, which are often too deep. The rates depend strongly on those levels, so they're rougher than the peak. It's the total over all the ions that a collision gives, but leaves out excitation followed by autoionisation. Orbitals of like energies are listed together. Atoms beyond Ne have that basis uncontracted, and SBKJC core potentials, after Huo and Kim (Chem. Phys. Lett. 319, 576). Ionisation from those cores is left out.", "on_G₀W₀'s_levels": "The same sum, on ωB97X-D3(BJ)'s orbitals in that basis, with their binding energies from PySCF's G₀W₀ (density-fitted, by analytic continuation), and with no level moved. Each estimates a band of the photoelectron spectrum, without spin–orbit coupling, though beyond about 20 eV a real band often breaks up into satellites. Levels that DFT puts deeper than 40 eV only keep DFT's energies, and are marked so. A level's make-up is Löwdin's, in the free atoms' orbitals.", "dipole_and_polarisability": "ωB97M-V without its VV10 term, in PySCF, with all electrons in x2c-TZVPPall and diffuse functions. The polarisability is the electronic part alone, from the dipole in small static fields."}, "checks_against_measurements": ["On 1 measured peak cross section of a transition metal's compound, BEB on Hartree–Fock's levels is off by 0.30 Å² (2.0%), but that is too few to judge. BEB on G₀W₀'s levels is off by 9.7%.", "The rates, and the cross sections away from the peak, aren't checked.", "On 23 measured first photoelectron bands of transition metals' compounds (mostly closed shells), G₀W₀ is off by a mean of 0.25 eV (2.6%) and at most 0.7 eV, which passes the limit of 5% that was set beforehand. Their deeper levels aren't checked.", "On 16 measured polarisabilities (of hydrides, halides, three metallocenes and OsO4), ωB97M-V is off by a mean of 0.31 Å³ (3.6%), which passes the limit of 6% that was set beforehand, as do its trends. It had no case like this one, so this counts as unchecked."], "vertical_ionisation_energy_eV": {"ωB97M-V": 9.68, "PBE0-D3(BJ)": 9.82, "r²SCAN-D4": 9.91, "B2GP-PLYP-D3(BJ)": 9.97}, "Hartree–Fock_orbitals_[binding_eV,kinetic_eV,electrons]": [[11.2, 40.7, 2, "moved to the ionisation energy"], [11.6, 60.3, 2], [11.7, 32.0, 2], [12.1, 48.2, 2], [12.1, 62.3, 2], [16.9, 52.0, 2], [17.9, 53.5, 10], [18.3, 50.7, 10], [19.4, 49.7, 2], [22.4, 70.5, 6], [22.8, 63.2, 2], [41.7, 78.1, 8], [61.1, 59.6, 6], [88.5, 37.2, 2], [310.3, 436.2, 8], [562.6, 794.4, 8]], "BEB_cross_section_Å²": {"10 eV": 0.0382, "12 eV": 0.336, "15 eV": 1.51, "20 eV": 3.69, "30 eV": 8.6, "50 eV": 13.3, "70 eV": 14.9, "100 eV": 15.3, "200 eV": 13.1, "500 eV": 8.19, "1000 eV": 5.1}, "its_peak": {"eV": 93, "Å²": 15.3}, "BEB_rate_coefficient_for_Maxwellian_electrons_m³_per_s": {"kT = 2 eV": {"value": 2.4e-16, "with_the_methods'_highest_and_lowest_ionisation_energies": [2.2e-16, 2.4e-16]}, "kT = 3 eV": {"value": 2e-15, "with_the_methods'_highest_and_lowest_ionisation_energies": [1.9e-15, 2e-15]}, "kT = 5 eV": {"value": 1.4e-14, "with_the_methods'_highest_and_lowest_ionisation_energies": [1.4e-14, 1.4e-14]}, "kT = 10 eV": {"value": 8.5e-14, "with_the_methods'_highest_and_lowest_ionisation_energies": [8.4e-14, 8.5e-14]}}, "on_G₀W₀'s_levels": {"G₀W₀_levels_[binding_eV,kinetic_eV,electrons,make-up]": [[9.8, 55.4, 2, "63% Ru 4d"], [10.0, 60.3, 2, "69% Ru 4d"], [10.2, 62.1, 2, "77% Ru 4d"], [11.0, 36.2, 4, "48% H 1s, 26% Ru 4d"], [14.8, 53.4, 2, "38% C 2s, 28% C 2p"], [15.8, 53.4, 2, "31% Ru 4d, 23% O 2p"], [16.3, 54.3, 8, "58% O 2p, 26% C 2p"], [16.6, 52.1, 10, "61% O 2p, 32% C 2p"], [16.9, 56.5, 2, "40% O 2p"], [19.4, 70.0, 6, "52% O 2p"], [19.7, 59.6, 2, "33% O 2p, 28% C 2s"], [35.4, 79.2, 8, "57% O 2s"], [54.1, 60.0, 6, "97% Ru 4p", "DFT's"], [77.6, 37.5, 2, "93% Ru 4s", "DFT's"], [283.6, 435.4, 8, "99% C 1s", "DFT's"], [525.8, 793.7, 8, "100% O 1s", "DFT's"]], "BEB_cross_section_Å²": {"10 eV": 0.0244, "12 eV": 0.745, "15 eV": 2.13, "20 eV": 5.34, "30 eV": 11.1, "50 eV": 16.2, "70 eV": 17.8, "100 eV": 18.0, "200 eV": 15.2, "500 eV": 9.4, "1000 eV": 5.82}, "its_peak": {"eV": 88, "Å²": 18.1}, "BEB_rate_coefficient_for_Maxwellian_electrons_m³_per_s": {"kT = 2 eV": 3.7e-16, "kT = 3 eV": 3e-15, "kT = 5 eV": 2e-14, "kT = 10 eV": 1.1e-13}, "agreement": "Its first level, at 9.76 eV, is 1% above ωB97M-V's vertical ionisation energy without its spin–orbit shift. Its peak is 18% above that on Hartree–Fock's levels, and its rate at kT = 3 eV is 49% above theirs."}, "in_ωB97M-V": {"dipole_moment_D": 1.06, "mean_polarisability_Å³": 14.3}, "atoms_in_ωB97X-D3(BJ)_Å": "Ru 0.000 0.000 0.000; H -0.355 0.761 -1.395; H -0.194 1.490 0.628; C -1.930 -0.032 0.165; O -3.058 0.037 0.230; C 1.772 0.684 -0.385; O 2.766 1.163 -0.635; C 0.170 -1.681 -1.018; O 0.254 -2.620 -1.647; C 0.399 -0.660 1.815; O 0.623 -0.989 2.876", "run_times": ["ωB97X-D3(BJ) relaxations of a neutral species, with its vibrations, and its single points in four functionals and with spin–orbit coupling, and its ions at that structure, its Hartree–Fock orbitals and its dipole in small fields, in PySCF (11 atoms): 1,500 s on 8 vCPUs (AMD EPYC).", "ωB97X-D3(BJ) single points of a neutral and its cation, with the neutral's Hartree–Fock orbitals and G0W0 levels, in PySCF (11 atoms): 101 s on 8 vCPUs (Intel Xeon)."]}